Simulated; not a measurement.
{"step": "Al(N(CH3)2)2(Me-amd)* → Al(N(CH3)2)(Me-amd)* + N(CH3)2*", "abbreviations": {"Me-amd": "N,N'-dimethylacetamidinate, C4H9N2"}, "face": "Al₃Sc(111)", "about": "Part of a network of reactions for the thermal atomic layer deposition of Al3Sc on itself. The slab was cut from the crystal at rev-vdW-DF2's lattice (a = 4.094 Å), and is 7.3 Å thick, with its lowest 50% of atoms held and Al and Sc outermost. In rev-vdW-DF2 it had the lowest surface energy of 9 endings of 5 low-index faces that aren't polar, each in its smallest cell, at chemical potentials midway between those of the film's equilibria with its two neighbouring solids. In rev-vdW-DF2's tests of this slab with Cl, CO and an adatom, a finer k-mesh than the energies' moved an energy of adsorption by up to 0.03 eV (2.3%), a wider cell (where the site was the same) by 0.04 eV (2.8%), and more held layers by 0.11 eV (7.6%), where the percentages are of those energies' mean size.", "method": "Plane-wave PAW DFT in our DFT code. rev-vdW-DF2 made the structures and vibrations, from starts that learned potentials proposed, and r²SCAN+rVV10, optB88-vdW and RPBE are single points on those structures. optB88-vdW is close kin to rev-vdW-DF2, so their agreement shows little, and RPBE has no dispersion, so it binds large fragments too weakly. A star marks what is adsorbed. Each fragment is alone in its cell on a clean face, where a film that grows is crowded and rough. Energies are electronic, with no zero-point energy unless they say so. The slab is Al84Sc28, with its lowest 56 atoms held, in a cell of 2.03 nm² by 27.5 Å, with a dipole correction. Its k-mesh is 2×2 shifted for structures and 2×2 shifted for energies, which are extrapolated from a Gaussian smearing of 0.2 eV. Each energy had a search for lower electronic states. rev-vdW-DF2's also tested for a magnet, and the other methods have spin only where it found one. Wavenumbers are with the slab held still, so by the reduced mass the stretch of a bond to one of its atoms is too low, by up to about half where that atom is much the lighter. Reactants and products are each at their lowest found, and apart, from runs that aren't among those timed here. Free molecules and solids were relaxed in rev-vdW-DF2 too, in cells and meshes of their own, and each method has one cutoff for them and the slab. Atoms count as bonded within 1.22 times the sum of their covalent radii plus 0.1 Å, and hollows of different stacking aren't told apart.", "search": "The learned potential PET-MAD began 18 scans and 40 guesses with the bonds half made, and refined the lowest, which it also tried at 24 other places. Another learned potential climbed from 32 copies of the lowest tops. DFT tried 4 of the lowest paths, and a lower one may exist. Moves between sites and conformers are taken to be faster than the step. One calculator jumped between all these structures, which is the likely cause of any warning on its trajectory's energy.", "known_errors": ["Against 15 barriers of small molecules on Ru, Rh, Ir and NiAl, derived from measurements (three are those of functionals that match molecular beams, one of them RPBE), the mean absolute error was 0.41 eV (46% of the mean size) in rev-vdW-DF2, 0.50 (55%) in r²SCAN+rVV10, 0.35 (39%) in optB88-vdW and 0.16 (18%) in RPBE. On average rev-vdW-DF2 put the 7 from the gas 0.56 eV (77%) too low, the 5 splittings on the surface 0.29 eV (31%) too low and the 3 recombinations 0.28 eV (22%) too high. In rev-vdW-DF2, 29 differences between them of over 0.2 eV (0.87 on average) were 58% off, and 86% had the right sign. So rev-vdW-DF2 missed our pass mark (0.2 eV and 25%, with differences under 50% off and 85% right in sign). RPBE met it. Trends between faces are barely tested. No measured case had a halogen, a precursor or a large ligand, or was on Mo or a silicide.", "In all 26 whole reactions that were checked against tabulated enthalpies (of metal halides, carbonyls and RuO₄), all four methods put the way from the gaseous precursor to the film too far uphill, by a mean 1.6 to 1.9 eV a molecule (47% to 57% of the mean size). Their spread doesn't show this error, and how it's shared among the steps is unknown.", "A random 162 steps were searched again on PET-MAD alone, about three times as hard and from another seed. In rev-vdW-DF2 its top was over 0.1 eV lower (about 14% of a typical barrier) in 24, and that much higher in 11. Only 10 of the lower ones were converged saddles that lead to the products, and those were at most 0.5 eV lower.", "As a test of the program alone, VASP made r²SCAN+rVV10 single points on the same structures for 1099 steps of smaller fragments without spin. Its barriers differed from our DFT code's by a mean 0.004 eV (0.6% of their mean size), and by at most 0.03."], "outcome": "The top is a saddle that was converged on DFT's forces, with a negative curvature along its mode. DFT relaxations from its two sides gave the structures before and after it. Those could stop at 0.05 eV/Å, so either may be a shelf and no true minimum.", "top_above_the_reactants_eV": {"r²SCAN+rVV10": 0.41, "optB88-vdW": 0.38, "RPBE": 0.51}, "top_above_the_free_molecule_eV": {"r²SCAN+rVV10": -1.51, "optB88-vdW": -1.56, "RPBE": 0.57, "signs": "differ, but only by RPBE's"}, "reaction_energy_eV": {"rev-vdW-DF2": -0.4, "r²SCAN+rVV10": -0.41, "RPBE": -0.52, "signs": "agree"}, "rates": {"about": "By transition-state theory, at kT/h over the highest in free energy of the top and the two sides, with no tunnelling, diffusion or count of equivalent paths. Where two fragments meet, a constant is per site, and is to be multiplied by both coverages. The adsorbate's atoms vibrate harmonically on a rigid slab, with imaginary modes and those under 50 cm⁻¹ raised to that, which understates the entropy of what is loosely bound.", "°C": [200, 300, 400], "forward": {"rev-vdW-DF2_zero_point_change_to_the_top_eV": -0.04, "rev-vdW-DF2_prefactor_over_the_top_at_300_°C_per_s": "4.3e+12", "log10_rate_constant_per_s": {"rev-vdW-DF2": [9.2, 9.9, 10.3], "r²SCAN+rVV10": [8.7, 9.4, 9.9], "optB88-vdW": [9.0, 9.6, 10.1], "RPBE": [7.7, 8.5, 9.2], "range": [1.5, 1.4, 1.1], "range_without_RPBE": [0.5, 0.5, 0.4]}}, "backward": {"rev-vdW-DF2_zero_point_change_to_the_top_eV": 0.01, "rev-vdW-DF2_prefactor_over_the_top_at_300_°C_per_s": "2.4e+11", "log10_rate_constant_per_s": {"rev-vdW-DF2": [3.2, 4.6, 5.6], "r²SCAN+rVV10": [2.5, 4.0, 5.1], "optB88-vdW": [3.4, 4.7, 5.7], "RPBE": [0.4, 2.3, 3.6], "range": [3.0, 2.4, 2.1], "range_without_RPBE": [0.9, 0.7, 0.6]}}, "from_the_gas": {"about": "Of an ideal gas that is trapped at every collision, and then either leaves or takes this step, on 15 sites a nm².", "collisions_per_site_and_s_at_10_Pa": [5700.0, 5200.0, 4800.0], "log10_chance_per_collision": {"rev-vdW-DF2": [0.0, 0.0, 0.0], "r²SCAN+rVV10": [0.0, 0.0, 0.0], "optB88-vdW": [0.0, 0.0, 0.0], "RPBE": [-14.8, -13.6, -12.7], "range": [14.8, 13.6, 12.7], "range_without_RPBE": [0.0, 0.0, 0.0]}}}, "in_rev-vdW-DF2": {"apart": {"Al(N(CH3)2)2(Me-amd)*": "Al to 2 Al and 1 Sc; N to 1 Al; N to 1 Sc", "Al(N(CH3)2)(Me-amd)*": "Al to 2 Al and 1 Sc; N to 1 Sc", "N(CH3)2*": "N to 1 Al and 1 Sc"}, "along_the_path": {"before": {"eV_against_the_top_on_the_structures_mesh": -0.17, "parting_Al1–N15_Å": 2.04, "bonded": "Al to 2 Al and 1 Sc; C to 1 Sc; N to 1 Al; N to 1 Sc"}, "top": {"eV_against_the_top_on_the_structures_mesh": 0.0, "parting_Al1–N15_Å": 2.7, "bonded": "Al to 3 Al and 1 Sc; N to 1 Al; N to 1 Sc"}, "after": {"eV_against_the_top_on_the_structures_mesh": -0.05, "parting_Al1–N15_Å": 3.47, "bonded": "Al to 3 Al and 1 Sc; N to 1 Al; N to 1 Sc"}}, "at_the_top": {"bonds_to_the_slab_Å": {"Al1–Al(s)": [2.76, 2.77, 3.1], "Al1–Sc(s)": [3.21], "N6–Al(s)": [2.01], "N15–Sc(s)": [2.1]}, "own_bonds_Å": {"Al1–N6": 2.09, "C2–N6": 1.48, "N6–C7": 1.48, "C11–N15": 1.46, "N15–C16": 1.46, "Al1–N24": 1.95, "C20–N24": 1.44, "Al1–C25": 2.37, "N24–C25": 1.34, "C25–C26": 1.5, "Al1–N30": 1.95, "C25–N30": 1.34, "N30–C31": 1.44}, "bader_charge_e": -0.63, "bader_charges_e": {"Al1": 1.74, "C2": 0.3, "N6": -1.44, "C7": 0.3, "C11": 0.33, "N15": -1.17, "C16": 0.33, "C20": 0.37, "N24": -1.34, "C25": 0.98, "C26": 0.01, "N30": -1.34, "C31": 0.37}, "work_function_eV": {"clean": 4.43, "with_it": 3.5}, "d_band_centre_of_the_bonded_atoms_when_clean_eV": 1.96, "largest_move_of_a_slab_atom_Å": 0.37, "wavenumbers_cm-1": "71i 37 40 50 53 60 95 106 113 122 130 135 170 175 189 208 211 224 244 254 258 275 278 288 319 322 324 337 342 348 424 463 493 512 567 571 588 796 874 908 944 1000 1008 1022 1058 1066 1068 1083 1087 1096 1102 1103 1123 1126 1138 1179 1192 1251 1348 1364 1371 1380 1390 1394 1401 1403 1405 1415 1420 1423 1424 1425 1430 1437 1442 1444 1446 1447 1448 1495 1523 2833 2838 2861 2869 2872 2873 2879 2885 2922 2926 2932 2934 2940 2944 2953 2963 2967 2988 2993 3004 3054", "structure_Å": "Al1 0.00 0.00 2.17; C2 -2.66 -1.19 2.81; H3 -3.03 -0.24 2.39; H4 -2.52 -1.03 3.90; H5 -3.43 -1.97 2.68; N6 -1.38 -1.57 2.17; C7 -0.88 -2.77 2.86; H8 -0.75 -2.59 3.94; H9 0.12 -3.05 2.46; H10 -1.56 -3.63 2.73; C11 2.95 1.61 3.01; H12 3.74 2.39 3.01; H13 3.38 0.69 2.58; H14 2.70 1.40 4.07; N15 1.77 2.04 2.27; C16 1.16 3.15 3.00; H17 1.81 4.05 2.98; H18 0.19 3.43 2.57; H19 1.00 2.88 4.07; C20 -1.67 1.76 4.31; H21 -2.22 2.21 3.47; H22 -2.40 1.26 4.96; H23 -1.21 2.59 4.89; N24 -0.68 0.85 3.78; C25 0.19 0.17 4.52; C26 0.27 0.27 6.02; H27 0.56 1.29 6.31; H28 -0.72 0.07 6.46; H29 1.00 -0.43 6.43; N30 0.97 -0.59 3.75; C31 2.02 -1.46 4.22; H32 1.65 -2.28 4.86; H33 2.52 -1.91 3.35; H34 2.80 -0.91 4.79; Sc(s) 1.66 1.90 0.18; Al(s) 1.24 -1.00 -0.10; Al(s) -1.54 -1.81 0.18; Al(s) -1.14 1.07 -0.11"}}, "notes": ["Whatever has over nine atoms other than H is in a wider cell than the rest. Each energy is taken against its own cell's clean slab.", "No barrier was sought between the gas and its adsorbed state."], "run_times": ["a search for a fragment's poses with the learned potential PET-MAD (146 atoms): 1,127 s on 16 vCPUs (AMD EPYC).", "a search for a step's saddles with the learned potential PET-MAD (146 atoms): 1,916 s on 16 vCPUs (Intel Xeon).", "rev-vdW-DF2 search for a saddle and its ends in our DFT code, with the learned potential PET-MAD choosing the steps, 2 runs (146 atoms): 1,897 to 2,903 s each on 16 vCPUs (Intel Xeon).", "rev-vdW-DF2 relaxation of a slab in our DFT code (112 atoms): 53 s on 16 vCPUs (AMD EPYC).", "rev-vdW-DF2 single point on a slab in our DFT code, with a search for lower electronic states, 3 runs (112 to 146 atoms): 47 to 405 s each on 16 vCPUs (AMD EPYC, Intel Xeon).", "r²SCAN+rVV10 single point on a slab in our DFT code, with a search for lower electronic states, 2 runs (112 to 146 atoms): 137 to 153 s each on 16 vCPUs (AMD EPYC).", "optB88-vdW single point on a slab in our DFT code, with a search for lower electronic states, 2 runs (112 to 146 atoms): 37 to 91 s each on 16 vCPUs (AMD EPYC).", "RPBE single point on a slab in our DFT code, with a search for lower electronic states, 2 runs (112 to 146 atoms): 37 to 49 s each on 16 vCPUs (AMD EPYC, Intel Xeon).", "searches for saddles and their ends with a learned potential, and not DFT (146 atoms): 26 s on one shared H100.", "rev-vdW-DF2 force constants of an adsorbate by finite differences in our DFT code, 6 runs (146 atoms): 954 to 2,557 s each on 16 vCPUs (AMD EPYC, Intel Xeon)."]}